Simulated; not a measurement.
{"formula": "BiMoO4F", "space_group": "C2/m", "property": "lattice thermal conductivity", "of": {"temperature_K": 600}, "method": {"name": "the phonons' Boltzmann equation by relaxation times, with three-phonon and isotope scattering, and wave-like tunnelling between branches, on forces from r²SCAN", "program": "The DFT code and phono3py 4.13, with our own scripts for the force constants", "known_error": "In our tests near 300 K, some in PBEsol, crystals that were too anharmonic for this method or had imaginary modes came out at 0.3 to 4 times the measured value."}, "notes": ["The crystal is taken as perfectly ordered, and any mixing of its elements on one kind of site, as in a solid solution, would usually lower the conductivity, and greatly if their masses differ widely.", "Wavevectors q are in the reciprocal axes of the conventional cell.", "The vibrations are calculated without spin–orbit coupling, which can shift them with such heavy atoms.", "The remaining notes are on the crystal's structure and ground state.", "With spin–orbit coupling a gap in r²SCAN is usually too narrow, so it needn't be nearer the real one than the gap without."], "caution": "Some of these results are doubtful; see the notes after them.", "structure": {"cell": {"a": 9.781, "b": 7.446, "c": 7.134, "beta": 107.71}, "sites": [["Bi", "4i", 0.2009, 0, 0.1305], ["Mo", "4i", 0.3493, 0, 0.7112], ["O", "4i", 0.2487, 0, 0.4589], ["O", "4i", 0.4684, 0, 0.2613], ["O", "8j", 0.1935, 0.3111, 0.1646], ["F", "4i", 0.011, 0, 0.8264]], "relaxed_in": "r²SCAN", "starting_structure": "a calculated one from the Alexandria database"}, "values": {"conductivity_W_per_m_K": null}, "ground_state": {"method": "r²SCAN", "program": "dft", "energy_above_hull_meV_per_atom": 14, "magnetic_order": "none"}, "notes_on_the_results": {"notes": ["The conductivity isn't settled, since the fitted force constants give imaginary phonons, among them one of 8i cm⁻¹ at q = (0, 1/3, 0) (in the Brillouin zone of C2/m), moving the atoms mostly along a, with 45% of its kinetic energy on Bi, 26% on Mo and 19% on O, which may be the fit's error or a real instability.", "With the imaginary modes simply left out, phono3py gives 0.85 W/(m K) at 600 K, as a mean over directions, with principal values from 0.67 to 0.94. That is by relaxation times and tunnelling, and without four-phonon scattering. It may be far off, and counts as no value. In our test in DFT, five real crystals with modes of up to 110i cm⁻¹ came out at 0.3 to 1.9 times their measured conductivities.", "A separate calculation of its harmonic spectrum, by frozen waves, found no imaginary mode at its own wavevectors.", "The remaining notes are on the crystal's structure and ground state.", "The crystal lies 14 meV per atom above another structure of this formula, one built by analogy with a form of YMoO₄F, in space group P2_1/c.", "Without spin–orbit coupling, a wide gap in r²SCAN of an oxide of Bi is typically within about 10% of the measured edge of absorption."]}, "run_times": {"this_property": ["Drawing of randomly displaced supercells: 1 s on 4 vCPUs (AMD EPYC).", "r²SCAN single point, 56 runs: from 11 s (70 atoms, 4 k-points) to 37 s (56 atoms, 2×2×2 k-mesh) on 16 vCPUs, summing to 14 min.", "r²SCAN single point, 48 runs: from 16 s (42 atoms, 4 k-points) to 37 s (42 atoms, 2×2×2 k-mesh) on 4 vCPUs, summing to 21 min.", "r²SCAN DFPT permittivity and Born charges with their ground state (14 atoms, 45 k-points, further k-points of its own for the field's response): 17 s on 16 vCPUs (AMD EPYC).", "phono3py, harmonic phonons, after a fit of force constants to given forces (14 atoms, 630 q-points): 86 s on 16 vCPUs (AMD EPYC).", "phono3py, phonon Boltzmann transport by relaxation times with three-phonon scattering, after a fit of force constants to given forces (14 atoms, 630 q-points): 4.8 min on 16 vCPUs (AMD EPYC).", "Together these used 6.8 vCPU-hours."]}}